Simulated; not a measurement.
{"formula": "La2SbO5F", "space_group": "P2_1/c", "property": "refractive index and optical absorption", "method": {"name": "r²SCAN by independent particles, moved to HSE06's gap, without excitons, local fields, phonons or spin–orbit coupling", "program": "dft", "known_error": "In our tests on 54 crystals with direct gaps over 1.2 eV, it missed the refractive index measured below the gap by 3% on average, while Abbe numbers were about a quarter too high, and absorption near the edge was often only half the measured."}, "notes": ["If p, d or f levels of Sb form a band edge, spin–orbit coupling mixes them, which can brighten a weak or forbidden transition, though not one that parity forbids, and can shrink the spread between polarisations. r²SCAN misplaces the f levels of La, so the transitions from or to them are unreliable.", "The remaining notes are on the crystal's structure and ground state.", "The gap in r²SCAN is typically 20 to 30% too narrow, by our tests."], "structure": {"cell": {"a": 7.101, "b": 6.702, "c": 12.071, "beta": 122.01}, "sites": [["La", "4e", 0.0298, 0.2167, 0.411], ["La", "4e", 0.4098, 0.088, 0.286], ["Sb", "4e", 0.2902, 0.6454, 0.4289], ["O", "4e", 0.0103, 0.0696, 0.2103], ["O", "4e", 0.2322, 0.5528, 0.5642], ["O", "4e", 0.272, 0.5819, 0.9769], ["O", "4e", 0.3496, 0.7316, 0.2935], ["O", "4e", 0.378, 0.1487, 0.9278], ["F", "4e", 0.2219, 0.1164, 0.6441]], "relaxed_in": "r²SCAN", "starting_structure": "a guess, made by putting other elements into another crystal's structure, and relaxing or resizing it with learned potentials"}, "values": {"refractive_index_at_long_wavelengths": 1.96, "electronic_permittivity": 3.83, "refractive_index_at_589_nm": 1.99, "refractive_index_at_589_nm_by_polarisation": {"at 13° from a": 1.97, "along b": 1.99, "at 45° from c": 2.0}, "birefringence_at_long_wavelengths": 0.024, "birefringence_at_589_nm": 0.026, "abbe_number": 45, "onset_of_direct_absorption_at_1_per_μm_eV": 5.82, "onset_above_band_gap_eV": 0.18, "onset_of_direct_absorption_at_10_per_μm_eV": 6.04, "direct_absorption_at_589_nm_per_μm": 0, "efficiency_of_an_ideal_solar_cell_0.5_μm_thick_by_direct_absorption_percent": 0.0}, "ground_state": {"method": "r²SCAN", "program": "dft", "energy_above_hull_meV_per_atom": 0, "magnetic_order": "none"}, "notes_on_the_results": {"notes": ["Every transition is moved up by 1.09 eV, which makes the least direct gap 5.72 eV, as in HSE06. The band gap in HSE06 is 5.64 eV, and without phonons nothing is absorbed between the two.", "The transition across r²SCAN's least direct gap, at Γ, is weak: its Kane energy 2|p|²/m is 0.07 eV, as a mean over polarisations. The first transition at that point whose mean Kane energy is 1 eV or more lies 0.20 eV higher.", "Some polarisation reaches 1 per μm at 5.79 eV, and at 5.90 eV all of them do, a spread of 0.11 eV. The first polarisation lies at 52° from c and the last at 17° from a, 86° apart.", "Up to 13 eV, the mean ε₂, smoothed by 0.1 eV, has a peak of 6.2 at 10.1 eV.", "The onsets share the error of HSE06's gap. In our tests on crystals other than halides to which it gave 4 to 6 eV, HSE06 missed 14 measured band gaps by 0.4 eV on average, nearly always too narrow, and 28 edges of absorption by as much, either way."]}, "run_times": {"this_property": ["HSE06 single point with band energies (36 atoms, 12 k-points, bands at 7 k-points): 62 s on 16 vCPUs (Intel Xeon).", "r²SCAN single point with independent-particle optics (36 atoms, 36 k-points, 18-point k-mesh for the optics, 350 bands, k·p interpolation between the k-points): 76 s on 16 vCPUs (Intel Xeon).", "r²SCAN single point with independent-particle optics (36 atoms, 36 k-points, 1 k-point for the optics, 163 empty bands): 18 s on 16 vCPUs (AMD EPYC).", "Together these used 42 vCPU-minutes."]}}